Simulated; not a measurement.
{"formula": "Cs2NbBr4F2", "space_group": "C2/m", "property": "relaxed structure and formation energy", "method": {"name": "r²SCAN+rVV10", "program": "dft"}, "notes": ["A learned potential took the relaxation's first steps, and DFT finished it. No distortion of lower symmetry was looked for, except any that an order of spins or orbitals brings, so the crystal may be unstable against one.", "The hull is built from a list of measured and predicted phases of these elements, in the same method. Most of those were relaxed by a learned potential and then loosely by DFT, which in a few left the potential's cell as it was.", "In our tests the cohesive energies of 22 transition metals missed by 0.4 eV per atom on average, and a compound carries its elements' errors in proportion.", "A label such as Br1 counts that element's sites, in the structure's order.", "The formation energy is relative to bcc Cs, bcc Nb, solid Br₂ and F₂ molecules.", "Our list of phases has no other structure of this formula, so none was compared.", "Its gap is called direct or indirect in the zone of the magnetic cell, which is twice as large as the crystal's primitive cell and folds its bands.", "Without a U, the gap in r²SCAN+rVV10 of a compound with moments on an open d shell can be several times too narrow.", "r²SCAN+rVV10 can choose the wrong magnetic order, or give one to a crystal that really has none."], "structure": {"cell": {"a": 9.865, "b": 10.727, "c": 7.298, "beta": 132.2}, "sites": [["Cs", "4g", 0, 0.2109, 0], ["Nb", "2c", 0, 0, 0.5], ["Br", "4h", 0, 0.2444, 0.5], ["Br", "4i", 0.288, 0, 0.9741], ["F", "4i", 0.1468, 0, 0.4169]], "relaxed_in": "r²SCAN+rVV10", "before_relaxation": {"source": "a calculated one, made by putting other elements into a structure from the Materials Project or the Crystallography Open Database and relaxing it with the learned potential PET-OMat", "space_group": "C2/m", "cell": {"a": 10.243, "b": 11.28, "c": 7.588, "beta": 132.3}, "sites": [["Cs", "4g", 0, 0.216, 0], ["Nb", "2c", 0, 0, 0.5], ["Br", "4h", 0, 0.2342, 0.5], ["Br", "4i", 0.2796, 0, 0.9598], ["F", "4i", 0.1442, 0, 0.419]]}}, "values": {"formation_energy_eV_per_atom": -2.186, "energy_above_hull_meV_per_atom": 3, "cohesive_energy_eV_per_atom": 3.97, "band_gap_eV": 1.36, "gap_is_direct": true, "least_direct_gap_eV": 1.36, "density_g_per_cm3": 4.16, "volume_Å3_per_atom": 31.79, "magnetic_order": "antiferromagnetic", "kind_of_order_is_decided_in_this_method": true, "net_moment_μB_per_formula_unit": 0.0, "dimensions_of_bonding": 3, "is_polar": false, "nearest_neighbours_Å": {"Nb–F": 1.91, "Nb–Br": 2.61, "Cs–F": 3.25}, "neighbours": {"Cs": "2 F at 3.25 Å (92° apart) and 8 Br (4 at 3.67, 2 at 3.70 and 2 at 3.73 Å)", "Nb": "2 F at 1.91 Å (180° apart) and 4 Br (2 at 2.61 and 2 at 2.62 Å) [NbF₂Br₄ octahedron]", "Br1": "1 Nb at 2.62 Å and 4 Cs (2 at 3.67 and 2 at 3.70 Å)", "Br2": "1 Nb at 2.61 Å and 4 Cs (2 at 3.67 and 2 at 3.73 Å)", "F": "1 Nb at 1.91 Å and 2 Cs at 3.25 Å"}, "lowest_mixture_of_other_formulas": [{"formula": "Cs2NbBr6", "space_group": "Fm-3m", "share_of_atoms": 0.333, "formation_energy_eV_per_atom": -1.593, "structure_is_from": "Alexandria"}, {"formula": "CsNbF6", "space_group": "R-3", "share_of_atoms": 0.296, "formation_energy_eV_per_atom": -3.455, "structure_is_from": "the Materials Project"}, {"formula": "Cs3Nb2Br9", "space_group": "P6_3/mmc", "share_of_atoms": 0.259, "formation_energy_eV_per_atom": -1.562, "structure_is_by_analogy": true}, {"formula": "CsBr", "space_group": "Pm-3m", "share_of_atoms": 0.111, "formation_energy_eV_per_atom": -2.06, "structure_is_from": "the Materials Project"}], "energy_above_that_mixture_meV_per_atom": 3}, "notes_on_the_results": {"on_the_method": {"known_error": "On compounds with a large volume per atom in our tests, it missed measured formation enthalpies by 0.06 eV per atom and volumes by 1.7% on average. Its competing phases and elements may have used any of our builds. Put on one zero, their energies agreed within 0.13 meV per atom in nine of ten, but about one magnetic run in fifty ended in another state."}}, "run_times": {"relaxation_and_ground_state": ["r²SCAN+rVV10 single point, 6 runs (9 atoms): from 7 s (36 k-points, light settings) to 12 s (3×3×3 k-mesh, spin-polarised) on 4 vCPUs (Intel Xeon), summing to 61 s.", "r²SCAN+rVV10 single point, 8 runs (spin-polarised): from 5 s (18 atoms, 18 k-points, light settings) to 25 s (18 atoms, 64 k-points) on 16 vCPUs, summing to 89 s.", "r²SCAN+rVV10 relaxation (9 atoms, 3×3×3 k-mesh, spin-polarised, 6 steps): 18 s on 16 vCPUs (Intel Xeon).", "r²SCAN+rVV10 single point with band energies, 2 runs (18 atoms, 64 k-points, spin-polarised): 12 s (bands at 12 k-points) and 21 s (bands at 54 k-points) on 16 vCPUs (AMD EPYC).", "Together these used 41 vCPU-minutes."]}}